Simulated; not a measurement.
{"formula": "Mg2FeAsO6", "space_group": "R3", "property": "electric field gradients and quadrupole couplings", "method": {"name": "r²SCAN+U (U = 2.5 eV on Fe)", "program": "dft", "known_error": "In our tests on 74 crystals, none a known magnet or with a U, 83 quadrupole couplings lay typically 10% from the measured ones, but small ones can be far off, and in four salts with nearly degenerate d orbitals Fe's Mössbauer splittings were mostly 1.6 to 3 times too large."}, "notes": ["The gradients are for atoms at rest. Vzz is the tensor's principal value of largest size. A coupling is the size of eQVzz/h, for the isotope's tabulated quadrupole moment Q (Stone, IAEA, INDC(NDS)-0833, 2021). A site's number counts its element's sites in the structure's order.", "The gradients are those of the magnetic state, whose order, uneven filling of the orbitals or slight distortion can give a site a gradient or an asymmetry that the structure's symmetry forbids. Where it makes a site's atoms differ, the largest is given. An NQR line leaves out the hyperfine field of that order, which would split it.", "The remaining notes are on the crystal's structure and ground state.", "In our tests on oxides, the gap in r²SCAN with a U missed measured ones by 0.5 eV on average, and was about as often too wide as too narrow.", "r²SCAN+U can choose the wrong magnetic order, or give one to a crystal that really has none."], "structure": {"cell": {"a": 5.029, "c": 13.403}, "sites": [["Mg", "3a", 0, 0, 0], ["Mg", "3a", 0, 0, 0.493], ["Fe", "3a", 0, 0, 0.2126], ["As", "3a", 0, 0, 0.7026], ["O", "9b", 0.0042, 0.3775, 0.4366], ["O", "9b", 0.0551, 0.6867, 0.2775]], "relaxed_in": "r²SCAN+U (U = 2.5 eV on Fe)", "starting_structure": "a calculated one from the Alexandria database"}, "values": {"sites": {"Mg1": {"Vzz_1e21_V_per_m2": 1.16, "asymmetry": 0.0, "isotope": "25Mg", "quadrupole_coupling_size_MHz": 5.59, "highest_NQR_line_MHz": 1.68}, "Mg2": {"Vzz_1e21_V_per_m2": 0.72, "asymmetry": 0.0, "isotope": "25Mg", "quadrupole_coupling_size_MHz": 3.46, "highest_NQR_line_MHz": 1.04}, "Fe": {"Vzz_1e21_V_per_m2": 2.21, "asymmetry": 0.02}, "As": {"Vzz_1e21_V_per_m2": 1.11, "asymmetry": 0.01, "Vzz_axis": "along c", "isotope": "75As", "quadrupole_coupling_size_MHz": 8.33, "highest_NQR_line_MHz": 4.17}, "O1": {"Vzz_1e21_V_per_m2": 12.2, "asymmetry": 0.22, "isotope": "17O", "quadrupole_coupling_size_MHz": 7.57, "highest_NQR_line_MHz": 2.25}, "O2": {"Vzz_1e21_V_per_m2": 9.97, "asymmetry": 0.2, "isotope": "17O", "quadrupole_coupling_size_MHz": 6.17, "highest_NQR_line_MHz": 1.84}}}, "ground_state": {"method": "r²SCAN+U", "program": "dft", "energy_above_hull_meV_per_atom": 80, "magnetic_order": "antiferromagnetic"}, "notes_on_the_results": {"notes": ["By Löwdin's projections, As's p orbital along the axis of Vzz holds 0.68 electrons, and the two across it 0.68 each on average. These counts move charge from anions to cations, so they compare only between sites with like neighbours, and to about 0.03 electron. In our tests an imbalance of under 0.2 electron followed the gradient poorly."]}, "run_times": {"this_property": ["r²SCAN+U single point with electric field gradients (20 atoms, 216 k-points, spin-polarised): 67 s on 16 vCPUs (AMD EPYC).", "r²SCAN+U single point (20 atoms, 216 k-points, spin-polarised): 82 s on 16 vCPUs (AMD EPYC).", "Together these used 40 vCPU-minutes."]}}